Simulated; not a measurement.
{"formula": "C12H14Cl2N6O4", "space_group": "P-1", "property": "relaxed structure and formation energy", "method": {"name": "r²SCAN+rVV10", "program": "dft", "known_error": "On molecular and organic crystals with hydrogen in our tests, none with a Hubbard U, it put 14 formation energies 0.1 eV per atom below their measured enthalpies, and made volumes 5% too small, on average. Its competing phases and elements may have used any of our builds. Put on one zero, their energies agreed within 0.13 meV per atom in nine of ten, but about one magnetic run in fifty ended in another state."}, "notes": ["The hull is built from a list of measured and predicted phases of these elements, in the same method. Most of those were relaxed by a learned potential and then loosely by DFT, which in a few left the potential's cell as it was.", "The formation energy leaves out zero-point energy, which matters with so much hydrogen, and in our tests those of compounds rich in N–H bonds lay 0.06 to 0.19 eV per atom below their measured enthalpies.", "The cohesive energy is relative to free atoms, and not to free molecules.", "An organic compound can lie far above the hull and still keep, since its bonds change only over high barriers.", "The groups are judged by their atoms' distances, and leave out bonds to metals.", "A label such as C1 counts that element's sites, in the structure's order.", "The formation energy is relative to graphite, H₂ molecules, O₂ molecules, N₂ molecules and Cl₂ molecules.", "Our list of phases has no other structure of this formula, so none was compared.", "In a crystal of molecules, the gap in r²SCAN+rVV10 was typically 35 to 45% narrower than by G₀W₀ in our tests."], "values": {"formation_energy_eV_per_atom": -0.188, "energy_above_hull_meV_per_atom": 366, "cohesive_energy_eV_per_atom": 4.61, "band_gap_eV": 2.59, "gap_is_direct": true, "least_direct_gap_eV": 2.59, "density_g_per_cm3": 1.64, "volume_Å3_per_atom": 10.03, "magnetic_order": "none", "covalent_groups_of_non_metals_per_formula_unit": {"C12H14Cl2N6O4": 1}, "dimensions_of_bonding": 0, "is_polar": false, "nearest_neighbours_Å": {"H–N": 1.02, "C–H": 1.08, "O–N": 1.21, "C–O": 1.22, "N–N": 1.34, "C–C": 1.39, "C–Cl": 1.8}, "neighbours": {"C1 and C9": "1 O at 1.22 to 1.23 Å and 2 N at 1.34 to 1.43 Å", "C2, C5, C8 and C10": "1 H at 1.08 Å and 2 C at 1.39 to 1.40 Å (C–C–C 120 to 121°)", "C3 and C7": "2 C at 1.40 Å and 1 N at 1.41 to 1.42 Å", "C4 and C12": "2 H at 1.09 Å (110° apart), 1 N at 1.45 to 1.46 Å and 1 C at 1.51 Å (N–C–C 112°)", "C6 and C11": "2 H at 1.09 Å (110° apart), 1 C at 1.51 Å and 1 Cl at 1.80 Å (C–C–Cl 111 to 113°)", "H1, H2, H4, H5, H6, H8, H9, H10, H11, H12, H13 and H14": "1 C at 1.08 to 1.09 Å", "H3": "1 N at 1.02 Å, facing 1 O at 2.00 Å (N–H···O 153°)", "H7": "1 N at 1.02 Å, facing 1 O at 1.82 Å (N–H···O 141°)", "O1 and O2": "1 C at 1.22 to 1.23 Å", "O3 and O4": "1 N at 1.21 to 1.22 Å", "N1 and N3": "1 H at 1.02 Å and 2 C at 1.34 to 1.42 Å (C–N–C 124 to 125°)", "N2 and N6": "1 N at 1.34 to 1.35 Å and 2 C at 1.42 to 1.46 Å", "N4 and N5": "1 O at 1.21 to 1.22 Å and 1 N at 1.34 to 1.35 Å (O–N–N 115°)", "Cl1 and Cl2": "1 C at 1.80 Å"}, "lowest_mixture_of_other_formulas": [{"formula": "NH4Cl", "space_group": "P-43m", "share_of_atoms": 0.316, "formation_energy_eV_per_atom": -0.706, "structure_is_from": "the Materials Project"}, {"formula": "NH4HCO3", "space_group": "Pccn", "share_of_atoms": 0.263, "formation_energy_eV_per_atom": -0.965, "structure_is_from": "the Materials Project"}, {"formula": "C", "share_of_atoms": 0.263}, {"formula": "C3H3O3N3", "space_group": "C2/c", "share_of_atoms": 0.105, "formation_energy_eV_per_atom": -0.711, "structure_is_from": "the Materials Project"}, {"formula": "N2", "space_group": "P4_2/mnm", "share_of_atoms": 0.053, "formation_energy_eV_per_atom": -0.047, "structure_is_from": "the Materials Project"}], "energy_above_that_mixture_meV_per_atom": 366}, "structure": {"cell": {"a": 8.7, "b": 9.685, "c": 10.837, "alpha": 107.14, "beta": 106.36, "gamma": 107.22}, "sites": [["C", "2i", 0.0118, 0.3124, 0.4516], ["C", "2i", 0.0588, 0.8237, 0.2924], ["C", "2i", 0.0863, 0.8577, 0.4334], ["C", "2i", 0.1443, 0.4954, 0.3522], ["C", "2i", 0.1755, 0.9207, 0.2574], ["C", "2i", 0.2115, 0.434, 0.2428], ["C", "2i", 0.2353, 0.9906, 0.5408], ["C", "2i", 0.3227, 0.0529, 0.3639], ["C", "2i", 0.3328, 0.1669, 0.7878], ["C", "2i", 0.3529, 0.0866, 0.5042], ["C", "2i", 0.3396, 0.6449, 0.8818], ["C", "2i", 0.4661, 0.3148, 0.0517], ["H", "2i", 0.0057, 0.4694, 0.3032], ["H", "2i", 0.0554, 0.2807, 0.7895], ["H", "2i", 0.1723, 0.2771, 0.6061], ["H", "2i", 0.1532, 0.8925, 0.1478], ["H", "2i", 0.1939, 0.4889, 0.1688], ["H", "2i", 0.2213, 0.6234, 0.411], ["H", "2i", 0.2464, 0.9261, 0.7083], ["H", "2i", 0.2788, 0.5373, 0.7851], ["H", "2i", 0.3487, 0.4551, 0.2909], ["H", "2i", 0.3146, 0.7403, 0.8595], ["H", "2i", 0.4146, 0.1287, 0.3372], ["H", "2i", 0.4117, 0.2966, 0.1278], ["H", "2i", 0.4408, 0.408, 0.0254], ["H", "2i", 0.4687, 0.1877, 0.5878], ["O", "2i", 0.1346, 0.7102, 0.6263], ["O", "2i", 0.3574, 0.292, 0.7747], ["O", "2i", 0.3621, 0.0324, 0.0519], ["O", "2i", 0.4339, 0.5913, 0.5737], ["N", "2i", 0.0448, 0.2421, 0.5398], ["N", "2i", 0.1626, 0.4245, 0.4539], ["N", "2i", 0.2675, 0.0218, 0.6833], ["N", "2i", 0.3139, 0.4813, 0.5667], ["N", "2i", 0.3236, 0.0255, 0.9328], ["N", "2i", 0.3724, 0.1674, 0.9249], ["Cl", "2i", 0.09, 0.2233, 0.1422], ["Cl", "2i", 0.2276, 0.605, 0.9925]], "relaxed_in": "r²SCAN+rVV10", "before_relaxation": {"source": "a measured one from the Crystallography Open Database", "space_group": "P-1", "cell": {"a": 8.915, "b": 9.868, "c": 10.921, "alpha": 105.68, "beta": 106.75, "gamma": 108.54}, "sites": [["C", "2i", 0.0095, 0.3135, 0.4514], ["C", "2i", 0.0597, 0.824, 0.2947], ["C", "2i", 0.0873, 0.8573, 0.4341], ["C", "2i", 0.1425, 0.4945, 0.3494], ["C", "2i", 0.1749, 0.9201, 0.2592], ["C", "2i", 0.2097, 0.4353, 0.2434], ["C", "2i", 0.2344, 0.9877, 0.5384], ["C", "2i", 0.3199, 0.0501, 0.3628], ["C", "2i", 0.3295, 0.1608, 0.7811], ["C", "2i", 0.3502, 0.0832, 0.5013], ["C", "2i", 0.3535, 0.6438, 0.8841], ["C", "2i", 0.4549, 0.3094, 0.0417], ["H", "2i", 0.0216, 0.4712, 0.3014], ["H", "2i", 0.0371, 0.2638, 0.775], ["H", "2i", 0.1478, 0.257, 0.5781], ["H", "2i", 0.1549, 0.8975, 0.1659], ["H", "2i", 0.2012, 0.4876, 0.1798], ["H", "2i", 0.2071, 0.6068, 0.3976], ["H", "2i", 0.2458, 0.9406, 0.7043], ["H", "2i", 0.3047, 0.5508, 0.7995], ["H", "2i", 0.331, 0.4595, 0.2909], ["H", "2i", 0.3383, 0.7264, 0.8575], ["H", "2i", 0.3971, 0.1154, 0.3392], ["H", "2i", 0.4002, 0.2982, 0.1056], ["H", "2i", 0.4399, 0.3915, 0.0143], ["H", "2i", 0.4488, 0.1699, 0.5705], ["O", "2i", 0.1343, 0.7079, 0.6246], ["O", "2i", 0.3523, 0.2823, 0.7644], ["O", "2i", 0.3603, 0.0328, 0.0486], ["O", "2i", 0.429, 0.5867, 0.5685], ["N", "2i", 0.0423, 0.2421, 0.5375], ["N", "2i", 0.1584, 0.424, 0.4514], ["N", "2i", 0.2674, 0.0188, 0.6807], ["N", "2i", 0.3087, 0.4788, 0.5639], ["N", "2i", 0.3236, 0.0241, 0.9291], ["N", "2i", 0.3686, 0.1635, 0.918], ["Cl", "2i", 0.0884, 0.2295, 0.1467], ["Cl", "2i", 0.2382, 0.6066, 0.9904]]}}, "measured": ["Measured at 100 K: a = 8.915 Å, b = 9.868 Å, c = 10.921 Å, α = 105.68°, β = 106.75° and γ = 108.54° (Sarkar et al., RSC Adv., 2014; COD 7218950). The relaxed volume is 4.7% smaller. In the measured cell, the relaxed fractional coordinates put every atom but H within 0.13 Å of its measured place, and every H within 0.29 Å. A measured place of H is often rough, above all where it was found with X-rays, which hardly see H and put it too near the atom that it is bonded to."], "notes_on_the_results": {"notes": ["DFT reaches this structure both by itself and after a learned potential has taken the relaxation's first steps. No distortion of lower symmetry was looked for, except any that an order of spins or orbitals brings, so the crystal may be unstable against one.", "The strongest bonds, judged by their lengths, form separate C₁₂H₁₄O₄N₆Cl₂ groups, and the shortest contact between those is H–O at 2.00 Å. Between atoms other than H it is O–O at 2.75 Å.", "No moments survive from a start with parallel spins.", "The band gap is direct, at the zone-boundary point k = (0, 0.5, −0.5). The valence bands are as high at the zone-boundary point k = (0.5, 0, −0.5), to within 0.01 eV. Here k is in the reciprocal axes of the conventional cell."]}, "run_times": {"relaxation_and_ground_state": ["The learned potential PET-MAD, first guess at the structure, which DFT may not use (76 atoms): 71 s on 4 vCPUs (AMD EPYC).", "r²SCAN+rVV10 single point, 2 runs (76 atoms, 12 k-points, spin-polarised): 24 to 26 s each on 16 vCPUs (Intel Xeon).", "r²SCAN+rVV10 relaxation, 4 runs (76 atoms): from 33 s (18 k-points, 2 steps) to 76 s (12 k-points, 16 steps) on 16 vCPUs (Intel Xeon), summing to 3.1 min.", "r²SCAN+rVV10 single point with band energies, 2 runs (76 atoms, 18 k-points): 51 s (bands at 44 k-points) and 54 s (bands at 69 k-points) on 16 vCPUs (Intel Xeon).", "Together these used 96 vCPU-minutes."]}}